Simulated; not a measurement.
{"formula": "BaMg5As4", "space_group": "P-3m1", "property": "large polarons", "method": {"name": "r²SCAN, by Fröhlich's model and Feynman's solution of it, from the band masses, the Born charges and the vibrations at Γ", "program": "dft", "known_error": "In our tests on six simple semiconductors and halides, the electrons' coupling lay within 20% of the value that follows from measurements in five (listed by Devreese, arXiv:cond-mat/0004497) and was half of it in CuCl (whose measured phonon we took from memory), and holes, edges of d or f bands and compounds of Pb, Bi or Po weren't tested."}, "notes": ["Spin–orbit coupling is left out. Where an edge is made of the levels of As, other than s levels, it can change that carrier's mass severalfold, and the other values change with the mass.", "Masses are in electron masses, at the polar phonons' energy from each band edge, and α is the Fröhlich coupling. The model leaves out short-range forces, which can trap a carrier whatever its α.", "The remaining notes are on the crystal's structure and ground state.", "The gap in r²SCAN is typically 20 to 30% too narrow, by our tests."], "caution": "Some of these results are doubtful; see the notes after them.", "structure": {"cell": {"a": 4.373, "c": 14.499}, "sites": [["Ba", "1a", 0, 0, 0], ["Mg", "1b", 0, 0, 0.5], ["Mg", "2d", "1/3", "2/3", 0.2051], ["Mg", "2d", "1/3", "2/3", 0.6627], ["As", "2d", "1/3", "2/3", 0.3931], ["As", "2d", "1/3", "2/3", 0.8507]], "relaxed_in": "r²SCAN", "starting_structure": "a calculated one, made by putting other elements into a structure from the Materials Project or the Crystallography Open Database and relaxing it with the learned potential PET-OMat"}, "values": {"electron_frohlich_coupling": 1.11, "electron_polaron_binding_meV": 31, "electron_polaron_mass_m_e": 0.57, "hole_frohlich_coupling": 0.962, "hole_polaron_binding_meV": 26, "hole_polaron_mass_m_e": 0.37, "mean_longitudinal_polar_phonon_meV": 27}, "ground_state": {"method": "r²SCAN", "program": "dft", "energy_above_hull_meV_per_atom": 27, "magnetic_order": "none"}, "notes_on_the_results": {"notes": ["ε∞ is 8.50 and ε₀ is 19.6, and 1/ε∞ − 1/ε₀, as a mean over directions, is 0.0666. The longitudinal polar modes that screen most lie between 17 and 38 meV.", "Electrons, at L: the conductivity mass is 0.44, and α uses ⟨√m⟩² = 0.55. Summed over the polar modes, α is 1.11, and with a mean phonon of 27 meV the length √(ħ/2mω) is 16.0 Å. The polaron is bound by 30.6 meV, and its mass is 0.57. With the band's anisotropy, the coupling is taken to add to the polaron's mass as α = 1.42 would in a round band. By direction and band, the masses run from about 0.20 to 1.5 or more, so one mass stands for them only roughly.", "Holes, at Γ: the conductivity mass is 0.29, and α uses ⟨√m⟩² = 0.39. Summed over the polar modes, α is 0.96, and with a mean phonon of 27 meV the length √(ħ/2mω) is 19.0 Å. The polaron is bound by 26.3 meV, and its mass is 0.37. With the band's anisotropy, the coupling is taken to add to the polaron's mass as α = 1.34 would in a round band. By direction and band, the masses run from about 0.11 to 0.94 or more, so one mass stands for them only roughly.", "With so narrow a calculated gap, ε∞ and a light band's mass can be far off, and the polarons' values with them."]}, "run_times": {"this_property": ["r²SCAN DFPT Γ-point phonons, permittivity and Born charges with their ground state (10 atoms, 72 k-points, 300-point k-mesh for the density and further k-points of its own for the field's response): 47 s on 16 vCPUs (AMD EPYC).", "r²SCAN single point with band energies (10 atoms, 54 k-points, bands at 98 k-points): 8 s on 16 vCPUs (AMD EPYC).", "r²SCAN single point with band energies (10 atoms, 54 k-points, bands at 56 k-points): 13 s on 4 vCPUs (Intel Xeon).", "Together these used 16 vCPU-minutes."]}}